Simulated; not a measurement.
{"formula": "Rb2PtH4", "space_group": "P4_2/mnm", "property": "large polarons", "method": {"name": "r²SCAN, by Fröhlich's model and Feynman's solution of it, from the band masses, the Born charges and the vibrations at Γ", "program": "dft", "known_error": "In our tests on six simple semiconductors and halides, the electrons' coupling lay within 20% of the value that follows from measurements in five (listed by Devreese, arXiv:cond-mat/0004497) and was half of it in CuCl (whose measured phonon we took from memory), and holes, edges of d or f bands and compounds of Pb, Bi or Po weren't tested."}, "notes": ["Spin–orbit coupling is left out. Where an edge is made of the levels of Pt, other than s levels, it can change that carrier's mass severalfold, and the other values change with the mass.", "Masses are in electron masses, at the polar phonons' energy from each band edge, and α is the Fröhlich coupling. The model leaves out short-range forces, which can trap a carrier whatever its α.", "Here k is in the reciprocal vectors of the cell that is given.", "The remaining notes are on the crystal's structure and ground state.", "The gap in r²SCAN is typically 20 to 30% too narrow, by our tests.", "With spin–orbit coupling a gap in r²SCAN is usually too narrow, so it needn't be nearer the real one than the gap without."], "caution": "Some of these results are doubtful; see the notes after them.", "values": {"electron_frohlich_coupling": 4.88, "electron_polaron_binding_meV": 104, "electron_polaron_mass_m_e": 3.3, "hole_frohlich_coupling": null, "hole_polaron_binding_meV": null, "hole_polaron_mass_m_e": null, "mean_longitudinal_polar_phonon_meV": 20}, "structure": {"cell": {"a": 5.866, "c": 8.422}, "sites": [["Rb", "4d", 0, 0.5, 0.25], ["Pt", "2a", 0, 0, 0], ["H", "4e", 0, 0, 0.1957], ["H", "4f", 0.1988, 0.1988, 0]], "relaxed_in": "r²SCAN", "starting_structure": "a calculated one from the Materials Project"}, "ground_state": {"method": "r²SCAN", "program": "dft", "energy_above_hull_meV_per_atom": 0, "magnetic_order": "none"}, "notes_on_the_results": {"notes": ["ε∞ is 2.73 and ε₀ is 5.37, and 1/ε∞ − 1/ε₀, as a mean over directions, is 0.180. The longitudinal polar modes that screen most lie between 14 and 210 meV. One mean stands for them only roughly.", "Electrons, at a point near k = (0.32, 0.32, 0): the conductivity mass is 0.88, and α uses ⟨√m⟩² = 0.88. Summed over the polar modes, α is 4.88, and with a mean phonon of 20 meV the length √(ħ/2mω) is 14.7 Å. The polaron is bound by 104 meV, and its mass is 3.3.", "Holes, at Γ: the conductivity mass is 18, and α uses ⟨√m⟩² = 31. Summed over the polar modes, α is 28.93, and with a mean phonon of 20 meV the length √(ħ/2mω) is 2.5 Å. The polaron is bound by 1800 meV, and its mass is 1000000. With the band's anisotropy, the coupling is taken to add to the polaron's mass as α = 41.41 would in a round band. By direction and band, the masses run from about 7.1 to 190 or more, so one mass stands for them only roughly. The polaron's binding and mass are unsure, since so strongly coupled a carrier may well trap itself and hop, which a large polaron's model doesn't describe. None of these numbers for the holes counts as a value, since in r²SCAN another valley at a point near k = (0.5, 0.5, 0.49), or a flat stretch of the band, lies within 0.05 eV of their edge, and the model leaves that out."]}, "run_times": {"this_property": ["r²SCAN DFPT Γ-point phonons, permittivity and Born charges with their ground state (14 atoms, 36 k-points, further k-points of its own for the field's response): 19 s on 16 vCPUs (AMD EPYC).", "r²SCAN single point with band energies (14 atoms, 36 k-points, bands at 92 k-points): 10 s on 16 vCPUs (AMD EPYC).", "r²SCAN single point with band energies, 4 runs (14 atoms, 36 k-points): from 7 s (bands at 1 k-point) to 14 s (bands at 49 k-points) on 4 vCPUs (AMD EPYC), summing to 35 s.", "Together these used 10 vCPU-minutes."]}}